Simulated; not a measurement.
{"formula": "K2Cu3Zn(PO4)3F", "space_group": "P2_1/m", "property": "surface energy and band edges", "of": {"face": "(0 1 1)", "terminations": ["O, with KCu at 0.30 Å beneath it as cut", "O, with O at 0.37 Å beneath it as cut"]}, "method": {"name": "r²SCAN on a slab", "program": "dft"}, "notes": ["The cut isn't flat, but goes round some atoms.", "The cut breaks 14.9 K–O (2.77 to 3.26 Å), 2.5 Cu–O (1.92 to 2.02 Å), 2.5 Zn–O (1.93 Å) and 1.2 P–O (1.58 Å) bonds per nm², for the two new faces together.", "The slab's two sides differ, so its energy and stress are their means, and any pair of numbers is in the order of the terminations.", "The slab is bare and stoichiometric. A learned potential (PET-OMat) chose its cut.", "The remaining notes are on the crystal's structure and ground state.", "r²SCAN can choose the wrong magnetic order, or give one to a crystal that really has none."], "caution": "Some of these results are doubtful; see the notes after them.", "structure": {"cell": {"a": 4.885, "b": 14.414, "c": 7.898, "beta": 90.09}, "sites": [["K", "2a", 0, 0, 0], ["K", "2e", 0.0523, 0.25, 0.3642], ["Cu", "2c", 0, 0, 0.5], ["Cu", "4f", 0.4315, 0.637, 0.3555], ["Zn", "2e", 0.5315, 0.25, 0.0475], ["P", "2e", 0.0267, 0.25, 0.8226], ["P", "4f", 0.4977, 0.5669, 0.7045], ["O", "2e", 0.3452, 0.25, 0.8283], ["O", "2e", 0.9197, 0.25, 1.0061], ["O", "4f", 0.064, 0.662, 0.2726], ["O", "4f", 0.1916, 0.5768, 0.6594], ["O", "4f", 0.331, 0.0791, 0.4637], ["O", "4f", 0.4158, 0.1408, 0.1694], ["O", "4f", 0.4405, 0.5285, 0.2184], ["F", "2e", 0.5609, 0.25, 0.5124]], "relaxed_in": "r²SCAN", "starting_structure": "a measured one from the Crystallography Open Database", "slab": {"atoms": 132, "thickness_A": 20.8, "surface_cell": {"a": 4.89, "b": 16.44, "gamma": 90.0}}}, "values": {"mean_surface_energy_J_per_m2": null, "ionisation_energy_eV": null, "electron_affinity_eV": null}, "ground_state": {"method": "r²SCAN", "program": "dft", "energy_above_hull_meV_per_atom": 0, "magnetic_order": "antiferromagnetic"}, "notes_on_the_results": {"notes": ["Those differ slightly, which adds to the error of any difference between the runs, and can by itself fail a check.", "As cut, the slab has an electric field inside, from a polar cut or from charge that passes between its sides, and it wasn't relaxed. Another termination of this face needn't have one. Such a field tilts a slab's levels, and makes its energy depend on its thickness. So its figures are unreliable, and none is given as a value.", "The remaining notes are on the crystal's structure and ground state.", "Without a U, the gap in r²SCAN of a compound with moments on an open d shell can be several times too narrow."], "on_the_method": {"known_error": "None applies, since it gives no value."}}, "run_times": {"this_property": ["The learned potential PET-OMat, first guess at the structure, which DFT may not use (44 atoms): 14 s on 4 vCPUs (Intel Xeon).", "The learned potential PET-OMat, screening and relaxations of candidate slabs, 7 runs: from 8 s (at most 96 atoms) to 17 min (at most 200 atoms, 9 faces) on 16 vCPUs (Intel Xeon), summing to 45 min.", "r²SCAN relaxation in a fixed cell, with its SCF unconverged (132 atoms, 4 k-points, spin-polarised, cell with vacuum, 3 steps): 1.7 h on 16 vCPUs (Intel Xeon).", "r²SCAN relaxation in a fixed cell, out of memory (132 atoms, 4 k-points, spin-polarised, cell with vacuum): 7 s on 32 vCPUs (Intel Xeon).", "r²SCAN relaxation in a fixed cell (132 atoms, 4 k-points, spin-polarised, cell with vacuum, 21 steps): 4.3 h on 16 vCPUs (Intel Xeon).", "r²SCAN single point, 19 runs (spin-polarised): from 52 s (44 atoms, 25 k-points) to 39 min (220 atoms, 8 k-points, cell with vacuum) on 16 vCPUs, summing to 3.3 h.", "r²SCAN single point, 2 runs (132 atoms, spin-polarised, cell with vacuum): 19 min (48 k-points) and 25 min (36 k-points) on 32 vCPUs (Intel Xeon).", "r²SCAN relaxation in a fixed cell (220 atoms, 6 k-points, spin-polarised, cell with vacuum, 8 steps): 6.0 min on 32 vCPUs (AMD EPYC).", "r²SCAN relaxation in a fixed cell, 3 runs (spin-polarised, cell with vacuum): from 4.0 min (44 atoms, 12 k-points, 8 steps) to 22 min (88 atoms, 40 k-points, 7 steps) on 16 vCPUs (Intel Xeon), summing to 31 min.", "r²SCAN single point with band energies, 2 runs (spin-polarised): 36 s (44 atoms, 18 k-points, bands at 1 k-point) and 16 min (220 atoms, 8 k-points, bands at 14 k-points, cell with vacuum) on 16 vCPUs.", "HSE06 single point with band energies (44 atoms, 18 k-points, bands at 4 k-points, spin-polarised): 3.7 min on 32 vCPUs (Intel Xeon).", "HSE06 single point, 2 runs (spin-polarised, cell with vacuum): 11 min (44 atoms, 15 k-points) and 63 min (132 atoms, 4 k-points) on 16 vCPUs (Intel Xeon).", "Together these used 222 vCPU-hours.", "These runs were for 5 cuts of its faces together."]}}